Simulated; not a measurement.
{"formula": "Pd12Pt3Zn", "space_group": "P4/mmm", "property": "magnetocrystalline anisotropy and orbital moments", "method": {"name": "r²SCAN with spin–orbit coupling, in the projected form, by second variation, summed by tetrahedra, without the spins' canting", "program": "dft", "known_error": "On 20 ferromagnetic metals in our tests, given their measured structures and orders, it had the measured easy direction for 16 and the anisotropy constant within a factor of two for 10, but another order can reverse its sign. r²SCAN has no unique form for spins that can tilt. On 60 random magnets with small cells, in the DFT code but with smearing, older PAW data and coarser k-meshes, the spin–orbit part in its multicollinear form, which we trust less, differed from the projected form's by a median of 21%, and had the other sign for 6."}, "notes": ["With so heavy an element, second variation can be a third off a self-consistent result.", "The anisotropy is for 0 K, and includes the dipolar energy. We haven't tested the orbital moments against measurements.", "An element's sites are numbered as they come in the structure.", "The remaining notes are on the crystal's structure and ground state.", "The magnetic orders were compared without spin–orbit coupling, which is strong on Pt, and can change which is lowest."], "caution": "The crystal's structure or ground state is in some doubt; see the notes after the results.", "values": {"anisotropy_constant_MJ_per_m3": -0.78, "anisotropy_energy_meV_per_magnetic_atom": -0.077, "easy_plane_at_right_angles_to": "c", "direction_is_clear_of_the_k_point_error": true, "spin_magnetisation_T": 0.16, "orbital_moments_μB": {"spins along c": {"Pd1": -0.002, "Pd2": 0.011, "Pd3": 0.001, "Pd4": 0.021, "Pd5": 0.017, "Pt1": 0.139, "Pt2": 0.088}, "spins along a": {"Pd1": 0.022, "Pd2": 0.017, "Pd3": 0.012, "Pd4": 0.004, "Pd5": 0.01, "Pt1": 0.125, "Pt2": 0.125}}}, "structure": {"cell": {"a": 3.9, "c": 15.653}, "sites": [["Pd", "1a", 0, 0, 0], ["Pd", "1b", 0, 0, 0.5], ["Pd", "2g", 0, 0, 0.2527], ["Pd", "4i", 0, 0.5, 0.1257], ["Pd", "4i", 0, 0.5, 0.3785], ["Pt", "1c", 0.5, 0.5, 0], ["Pt", "2h", 0.5, 0.5, 0.2506], ["Zn", "1d", 0.5, 0.5, 0.5]], "relaxed_in": "r²SCAN", "starting_structure": "a calculated one from the Alexandria database"}, "ground_state": {"method": "r²SCAN", "program": "dft", "energy_above_hull_meV_per_atom": 13, "magnetic_order": "ferromagnetic", "kind_of_order_is_decided_in_this_method": false}, "notes_on_the_results": {"notes": ["Spin–orbit coupling is added to the collinear state by second variation. In r²SCAN the spin moments within atomic spheres are Pd1 0.30, Pd2 0.16, Pd3 0.20, Pd4 0.30, Pd5 0.17, Pt1 0.34, Pt2 0.24 μB. The magnetic atoms are taken to be those of Pd1, Pd2, Pd3, Pd4, Pd5, Pt1 and Pt2.", "The spins lie in the plane at right angles to c. Along c they cost 0.077 meV per magnetic atom more, so K = −0.78 MJ/m³, to within about 0.24 from the k-points and how they are summed.", "In meV per magnetic atom, the energy along a less that along c is made of −0.0303 from spin–orbit coupling in second variation with smearing, −0.0467 from removing the smearing and −0.0001 from the dipolar fields between the atoms (without a sample's shape). Half the change in each element's spin–orbit energy is Pd −0.0387, Pt +0.0145, Zn −0.0001. That splits what two elements cause together equally between them, and would add up to the first part if second order were exact. The shares leave out what removing the smearing adds, so they are at best a rough guide to which element causes the anisotropy.", "Orbital moments are means over a site's atoms, projected on orthogonalised (Löwdin) atomic orbitals, in second variation, and positive where parallel to the atom's spin.", "The anisotropy field 2|K|/M would be 11.9 T, but no field, magnetic hardness or energy product is given as a value where μ₀M is under 0.2 T.", "The dipolar part is summed over the spin density of the run without spin–orbit coupling. It leaves out each atom's field on itself, taking an atom to be all the points that lie nearest to it.", "In its projected form, r²SCAN sees the spin density only along the direction that is being tested, so a tilt of the spins away from that direction has no exchange field. Symmetry lets the spins cant when they lie along some of these directions. The projected form leaves out the energy of that canting, which can exceed the whole anisotropy, and reverse its sign.", "The finest k-mesh has 5,400 points. The directions' energies are summed on it by tetrahedra, which have no smearing but converge more slowly with the k-mesh. The density, the spin and orbital moments and the elements' shares have a Gaussian smearing of 0.1 eV. The PAW data and the cutoff, of 627 eV, are the defaults of the DFT code.", "The remaining notes are on the crystal's structure and ground state.", "The magnetic order is undecided, since the lowest states are too close to rank with confidence. DFT often gives a metal weak moments that the real one lacks, so this one's may not be real.", "Spin–orbit coupling takes the ground state's largest spin moment from 0.37 to 0.14 μB."]}, "run_times": {"this_property": ["r²SCAN single point (16 atoms, 200 k-points, spin-polarised): 49 s on 8 vCPUs (Intel Xeon).", "NumPy and SciPy, dipolar sum over the spin density: 10 s on 8 vCPUs (Intel Xeon).", "r²SCAN single point with force-theorem magnetic anisotropy, continued from the converged state, 2 runs (16 atoms, 200 k-points, spin-polarised): 6.0 min (1,600-point k-mesh for the non-self-consistent bands) and 10 min (5,400-point k-mesh for the non-self-consistent bands) on 8 vCPUs (Intel Xeon).", "Together these used 2.3 vCPU-hours."]}}